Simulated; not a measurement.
{"formula": "V3W3Al2", "space_group": "Pmm2", "property": "magnetic moments under pressure", "method": {"name": "r²SCAN, from cells of slightly less and more volume with the shape and atoms relaxed, at 0 K", "program": "dft", "known_error": "In our tests of r²SCAN on three strongly magnetic metals, the net moment's fall with pressure was within 12% of the measured one in two of them, but three times too small in YFe₂, and in 29 crystals whose d ln m/d ln V was 1 or more, another meta-GGA found no magnetic order in half, and typically differed by a factor of two in the rest."}, "notes": ["The values leave out spin–orbit coupling."], "caution": "The crystal's structure or ground state is in some doubt; see the notes after the results.", "values": {"log_moment_slope_with_log_volume": 4.91, "hydrostatic_bulk_modulus_GPa": 218}, "structure": {"cell": {"a": 4.802, "b": 4.995, "c": 4.852}, "sites": [["V", "1a", 0, 0, 0], ["V", "2f", 0.2569, 0.5, 0.2538], ["W", "1a", 0, 0, 0.503], ["W", "2h", 0.5, 0.2504, 0.7468], ["Al", "1b", 0, 0.5, 0.7555], ["Al", "1c", 0.5, 0, 0.2437]], "relaxed_in": "r²SCAN", "starting_structure": "a calculated one from the Open Quantum Materials Database"}, "ground_state": {"method": "r²SCAN", "program": "dft", "energy_above_hull_meV_per_atom": 50, "magnetic_order": "ferromagnetic", "kind_of_order_is_decided_in_this_method": false}, "notes_on_the_results": {"notes": ["With 2% less and more volume (steps of 0.02 in ln V), and the shape and atoms relaxed, in the same magnetic order, the pressure changes by +4.53 and −4.18 GPa, which is a bulk modulus of 218 GPa. Each 1% of volume changes a by 0.33%, b by 0.33% and c by 0.35%.", "The integral of the spin density's size, which is 0.10 μB per atom, changes by −9.56% when squeezed and by +10.08% when stretched, so d ln m/d ln V is 4.91. The net moment changes by −0.050 and +0.047 μB per formula unit.", "The remaining notes are on the crystal's structure and ground state.", "Another structure of this formula, one from OQMD in space group R32, lies 23 meV per atom below the crystal.", "The magnetic order is undecided, since the lowest states are too close to rank with confidence. DFT often gives a metal weak moments that the real one lacks, so this one's may not be real."]}, "run_times": {"this_property": ["r²SCAN relaxation in a fixed cell, 6 runs (8 atoms, 700 k-points, spin-polarised): from 43 s (4 steps) to 1.7 min (5 steps) on 16 vCPUs, summing to 7.1 min."]}}